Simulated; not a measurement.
{"formula": "Ba2ZrTiO6", "space_group": "Fm-3m", "property": "vacancy", "of": {"defect": "Ti vacancy", "charge": 0}, "method": {"name": "r²SCAN supercell, relaxed in a fixed cell", "program": "dft", "known_error": "In 25 pure metals the vacancy's energy was 0.3 eV from the measured one on average and up to 1.1 eV off, and five vacancies other than O's in compounds with a gap were 0.2 to 1.1 eV too low; no alloy or metallic compound was checked, and of magnetic compounds only two oxides, whose O vacancies were 0.3 and 0.9 eV too high."}, "notes": ["It is in a supercell of 60 atoms that repeats every 10.0 Å.", "In the compound the chemical potential of Ti is at most its element's, and wherever it is lower, the vacancy costs less by as much.", "Only the neutral defect was calculated, though in a crystal with a gap a charged one may cost less.", "The remaining notes are on the crystal's structure and ground state.", "The gap in r²SCAN is typically 20 to 30% too narrow, by our tests."], "caution": "Some of these results are doubtful; see the notes after them.", "structure": {"cell": {"a": 8.191}, "sites": [["Ba", "8c", 0.25, 0.25, 0.25], ["Zr", "4a", 0, 0, 0], ["Ti", "4b", 0.5, 0.5, 0.5], ["O", "24e", 0.2573, 0, 0]], "relaxed_in": "r²SCAN", "starting_structure": "a calculated one from the Open Quantum Materials Database"}, "values": {"formation_energy_with_its_atom_put_in_its_element_eV": 15.32, "element_as": "ω-Ti (space group P6/mmm, lower in r²SCAN than its usual form)", "change_of_net_moment_muB": 0.0}, "ground_state": {"method": "r²SCAN", "program": "dft", "energy_above_hull_meV_per_atom": 1, "magnetic_order": "none"}, "notes_on_the_results": {"notes": ["With no atom moved, it would take 19.48 eV in a run without spin, and perhaps far less with spin.", "Relaxing moves the nearest atoms: 6 O by between 1.00 Å inwards and 0.23 Å outwards. That counts only the distance from the site, and the whole move is up to 1.66 Å. The distances that shorten by 0.4 Å or more, to under 3.6 Å, are 2 O–O from 2.81 to 1.45 Å, 1 Ba–O from 4.97 to 3.32 Å, 1 O–O from 2.81 to 2.38 Å and 1 O–O from 3.98 to 2.88 Å.", "The crystal's gap in r²SCAN is 2.81 eV, and the vacancy leaves 2.0 electrons in it, about 0.3 eV above the valence band.", "One Ba lies 6.8 Å away, about as far as the supercell reaches, yet its bond to one O, which is 4.6 Å from the defect, goes from 2.90 to 3.03 Å. So the distortion may be that of the defect and its copies together, and a lone one's may differ. A learned potential (PET-OMat) gave DFT its first guess. It also pushed the atoms around this vacancy to look for other minima, and the lowest that it reached in that way led DFT to a higher form. Three further starting structures for DFT had a new bond or two between the vacancy's anions. One of those gave the lowest form. Also relaxed: the same site from a pushed guess, 0.04 eV higher (its largest move is O's 1.67 Å, its shortest new contact is O–O at 1.45 Å and its highest filled level lies about 0.4 eV above the valence band); the same site from the undistorted crystal, 1.61 eV higher (its largest move is O's 0.21 Å); the same site from a starting structure with bonded anions, 1.81 eV higher (its largest move is O's 0.98 Å, its shortest new contact is O–O at 1.49 Å and its highest filled level lies about 1.1 eV above the valence band); the same site from a starting structure with bonded anions, 1.93 eV higher."]}, "run_times": {"this_property": ["The learned potential PET-OMat, relaxations of a supercell with a vacancy (59 atoms, 1 defect position): 40 s on 16 vCPUs (Intel Xeon).", "r²SCAN relaxation in a fixed cell, 7 runs (8 k-points): from 18 s (59 atoms, 6 steps) to 78 s (59 atoms, 17 steps) on 16 vCPUs (AMD EPYC), summing to 5.5 min.", "r²SCAN single point, 12 runs (59 atoms): from 16 s (8 k-points, spin-polarised) to 48 s (3×3×3 k-mesh) on 16 vCPUs (AMD EPYC), summing to 5.7 min.", "r²SCAN single point, 3 runs: from 6 s (10 atoms, 48 k-points) to 23 s (59 atoms, 8 k-points) on 4 vCPUs (AMD EPYC), summing to 38 s.", "Together these used 3.2 vCPU-hours.", "Its runs, timed or not, include those on the perfect crystal, but not any shared ones behind its element's energy."]}}